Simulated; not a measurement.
{"molecule": "MoH(CO)2", "what": "The cross section and rate for the ionisation of dicarbonylhydridomolybdenum by electrons, with its polarisability, in the gas", "formula": "C2HMoO2", "ligands": {"CO": "carbonyl"}, "about": "Each species is calculated as one molecule in vacuum, in its lowest form found. Molecules are chosen to fill series, and some have never been made.", "series": ["The ions of MH(CO)2, in the gas", "The ions of Mo(CO)2X, in the gas", "The ions of MoH(CO)ₙ, in the gas"], "method": {"structure": "The lowest form found of the neutral, a doublet, from starts that the learned potential OrbMol-v2 proposed. It was relaxed in ωB97X-D3(BJ), in PySCF.", "cross_section": "The binary-encounter-Bethe (BEB) model of Kim and Rudd (Phys. Rev. A 50, 3954), a formula with no fitted constant, on the binding and kinetic energies of Hartree–Fock orbitals from PySCF 2.15.1. Those are in def2-TZVP. The level with the largest share (51%) of the orbital that ωB97X-D3(BJ)'s ion lacks is moved to ωB97M-V's vertical ionisation energy, as is any that lies above that, and the others keep Hartree–Fock's energies, which are often too deep. The rates depend strongly on those levels, so they're rougher than the peak. It's the total over all the ions that a collision gives, but leaves out excitation followed by autoionisation. Orbitals of like energies are listed together. Atoms beyond Ne have that basis uncontracted, and SBKJC core potentials, after Huo and Kim (Chem. Phys. Lett. 319, 576). Ionisation from those cores is left out.", "on_G₀W₀'s_levels": "The same sum, on ωB97X-D3(BJ)'s orbitals in that basis, with their binding energies from PySCF's G₀W₀ (density-fitted, by analytic continuation), and with no level moved. Each estimates a band of the photoelectron spectrum, without spin–orbit coupling, though beyond about 20 eV a real band often breaks up into satellites. Levels that DFT puts deeper than 40 eV only keep DFT's energies, and are marked so. A level's make-up is Löwdin's, in the free atoms' orbitals. Each spin has levels of its own, which only roughly stand for the ion's multiplets.", "dipole_and_polarisability": "ωB97M-V without its VV10 term, in PySCF, with all electrons in x2c-TZVPPall and diffuse functions. The polarisability is the electronic part alone, from the dipole in small static fields."}, "checks_against_measurements": ["On 1 measured peak cross section of a transition metal's compound, BEB on Hartree–Fock's levels is off by 0.30 Å² (2.0%), but that is too few to judge. BEB on G₀W₀'s levels is off by 9.7%.", "The rates, and the cross sections away from the peak, aren't checked.", "On 23 measured first photoelectron bands of transition metals' compounds (mostly closed shells), G₀W₀ is off by a mean of 0.25 eV (2.6%) and at most 0.7 eV, which passes the limit of 5% that was set beforehand. Their deeper levels aren't checked.", "On 16 measured polarisabilities (of hydrides, halides, three metallocenes and OsO4), ωB97M-V is off by a mean of 0.31 Å³ (3.6%), which passes the limit of 6% that was set beforehand, as do its trends. It had no case like this one, so this counts as unchecked."], "vertical_ionisation_energy_eV": {"ωB97M-V": 7.75, "PBE0-D3(BJ)": 7.89, "r²SCAN-D4": 7.93, "B2GP-PLYP-D3(BJ)": 8.0, "CCSD(T)": 7.9}, "Hartree–Fock_orbitals_[binding_eV,kinetic_eV,electrons]": [[8.3, 45.6, 1, "moved to the ionisation energy"], [8.6, 47.4, 1], [8.9, 46.3, 1], [9.2, 47.4, 1], [9.9, 49.9, 1], [11.1, 22.4, 2], [15.6, 55.9, 2], [16.0, 52.2, 1], [16.6, 50.9, 5], [16.8, 51.4, 2], [17.6, 50.4, 2], [20.8, 69.7, 2], [21.4, 64.3, 2], [39.9, 76.8, 4], [48.7, 49.7, 2], [50.4, 49.0, 3], [51.1, 49.1, 1], [81.0, 32.5, 2], [308.9, 436.2, 4], [560.9, 794.4, 4]], "BEB_cross_section_Å²": {"8 eV": 0.0226, "10 eV": 0.452, "12 eV": 1.26, "15 eV": 2.54, "20 eV": 4.71, "30 eV": 8.09, "50 eV": 10.8, "70 eV": 11.6, "100 eV": 11.4, "200 eV": 9.38, "500 eV": 5.68, "1000 eV": 3.49}, "its_peak": {"eV": 79, "Å²": 11.6}, "BEB_rate_coefficient_for_Maxwellian_electrons_m³_per_s": {"kT = 2 eV": {"value": 6.2e-16, "with_the_methods'_highest_and_lowest_ionisation_energies": [5.8e-16, 6.2e-16]}, "kT = 3 eV": {"value": 3.7e-15, "with_the_methods'_highest_and_lowest_ionisation_energies": [3.6e-15, 3.7e-15]}, "kT = 5 eV": {"value": 1.9e-14, "with_the_methods'_highest_and_lowest_ionisation_energies": [1.9e-14, 1.9e-14]}, "kT = 10 eV": {"value": 8.6e-14, "with_the_methods'_highest_and_lowest_ionisation_energies": [8.6e-14, 8.6e-14]}}, "on_G₀W₀'s_levels": {"G₀W₀_levels_[binding_eV,kinetic_eV,electrons,make-up]": [[7.6, 48.9, 1, "75% Mo 4d"], [8.1, 49.3, 3, "75% Mo 4d"], [8.4, 49.4, 1, "68% Mo 4d, 21% O 2p"], [10.6, 24.2, 2, "56% H 1s, 32% Mo 4d"], [13.9, 57.2, 2, "50% O 2p"], [14.7, 52.6, 7, "52% O 2p, 28% C 2p"], [15.0, 50.5, 1, "61% O 2p, 33% C 2p"], [15.5, 50.9, 2, "52% O 2p, 34% C 2p"], [17.8, 69.4, 2, "51% O 2p"], [18.3, 62.6, 2, "37% O 2p, 27% C 2s"], [33.5, 77.9, 4, "57% O 2s"], [44.4, 49.5, 4, "97% Mo 4p", "DFT's"], [45.0, 49.4, 2, "97% Mo 4p", "DFT's"], [71.6, 32.9, 2, "95% Mo 4s", "DFT's"], [282.1, 435.4, 4, "99% C 1s", "DFT's"], [524.1, 793.7, 4, "100% O 1s", "DFT's"]], "BEB_cross_section_Å²": {"8 eV": 0.0337, "10 eV": 0.805, "12 eV": 1.79, "15 eV": 3.26, "20 eV": 6.13, "30 eV": 9.92, "50 eV": 12.9, "70 eV": 13.6, "100 eV": 13.3, "200 eV": 10.8, "500 eV": 6.49, "1000 eV": 3.97}, "its_peak": {"eV": 76, "Å²": 13.6}, "BEB_rate_coefficient_for_Maxwellian_electrons_m³_per_s": {"kT = 2 eV": 9.1e-16, "kT = 3 eV": 5.2e-15, "kT = 5 eV": 2.5e-14, "kT = 10 eV": 1.1e-13}, "agreement": "Its first level, at 7.63 eV, is 2% below ωB97M-V's vertical ionisation energy. Its peak is 17% above that on Hartree–Fock's levels, and its rate at kT = 3 eV is 39% above theirs."}, "in_ωB97M-V": {"dipole_moment_D": 5.75, "mean_polarisability_Å³": 11.1}, "atoms_in_ωB97X-D3(BJ)_Å": "Mo 0.000 0.000 0.000; H 0.902 -1.037 -0.974; C 1.544 0.426 1.037; O 2.478 0.607 1.689; C -0.047 -1.306 1.390; O 0.004 -2.087 2.236", "run_times": ["ωB97X-D3(BJ) relaxations of a neutral species, with its vibrations, and its single points in four functionals and with spin–orbit coupling, and its ions at that structure, its Hartree–Fock orbitals and its dipole in small fields, in PySCF (6 atoms): 1,464 s on 4 vCPUs (Intel Xeon).", "ωB97X-D3(BJ) single points of a neutral and its cation, with the neutral's Hartree–Fock orbitals and G0W0 levels, in PySCF (6 atoms): 67 s on 4 vCPUs (Intel Xeon)."]}